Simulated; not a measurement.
{"formula": "PdSnSe", "space_group": "Pca2_1", "property": "optical response and colour of a metal", "method": {"name": "r²SCAN", "program": "dft", "known_error": "In our tests on 21 metals, its reflectance near 633 nm missed the measured one by 4 percentage points in the median, but by 19 to 28 in copper, TiN and AuAl₂, and in an earlier test by 38 in VN."}, "notes": ["The spectrum is that of independent particles, without local fields or spin–orbit coupling. The free electrons' damping isn't calculated, but taken as 0.1 eV. The transitions between bands are smeared by 0.1 eV, and their lifetimes, which would smooth peaks and dips, are left out.", "A reflectance is a flat surface's at normal incidence, and the colour is that of its mirror reflection in daylight. They and ε are means over polarisations. The film is free-standing and has that mean ε, and the sunlight is AM1.5G. The sphere is far smaller than the wavelength, and a value for a range is a mean over photon energy."], "caution": "Some of these results are doubtful; see the notes after them.", "structure": {"cell": {"a": 6.337, "b": 6.347, "c": 6.303}, "sites": [["Pd", "4a", 0.0003, 0.2438, 0], ["Sn", "4a", 0.118, 0.6292, 0.1172], ["Se", "4a", 0.1255, 0.1298, 0.3757]], "relaxed_in": "r²SCAN", "starting_structure": "a calculated one from the Alexandria database"}, "values": {"unscreened_plasma_energy_of_free_electrons_eV": null, "polarisation_of_plasmon_and_onset": "none, as they are those of the mean ε", "lowest_plasmon_eV": null, "interband_onset_eV": 0.37, "reflectance_percent": {"450 nm": 55, "550 nm": 55, "633 nm": 57, "650 nm": 56}, "permittivity_at_633_nm": {"ε1": 15, "ε2": 32}, "interband_ε2": {"0.5 eV": 5.0, "0.75 eV": 15, "1 eV": 20, "1.25 eV": 20, "1.5 eV": 20, "2 eV": 32, "3 eV": 18, "5 eV": 7.2}, "colour_CIELAB": {"L*": 79, "a*": 2, "b*": 1, "C*": 2}, "sunlight_absorbed_by_an_opaque_piece_percent": 47, "daylight_through_a_10_nm_film_percent": 16, "width_of_hyperbolic_range_eV": 0.0, "absorption_of_a_small_sphere_in_water_um2_per_um3": {"400 to 700 nm": 11, "700 to 1350 nm": 2.6}, "mean_interband_ε2_from_800_to_2500_nm": 17}, "ground_state": {"method": "r²SCAN", "program": "dft", "energy_above_hull_meV_per_atom": 0, "magnetic_order": "none"}, "notes_on_the_results": {"notes": ["In this method it is a semimetal, whose few free carriers depend on how the Fermi level is smeared. Their plasma energy comes out about 0.6 eV (0.5 along a, 0.6 along b and 0.6 along c), which is too rough to count as a value, and the plasmon gets none either.", "Up to 8 eV, the mean ε₂ of the transitions between bands has a local peak of 32 at 2.0 eV. It first reaches 1 at 0.37 eV.", "At 633 nm, depending on the polarisation, it reflects 54% along a, 59% along b and 56% along c, a contrast of 4 points by the unrounded values.", "The absorption of a small sphere of it in water has no strong, clear peak between 0.5 and 5 eV, but rises to 68 μm² per μm³ by 5 eV. The sphere's plasmon needs ε₁ near −3.5 and a small ε₂.", "From 2.34 eV to 2.57 eV, ε₁ is negative for one polarisation and positive for another, and that is the widest of several such stretches. But to count as hyperbolic it has to be larger in size than ε₂ in both, and no such range is 0.05 eV wide. Within that stretch it comes nearest at 2.44 eV, where ε is 7.4 + 24i along a, −1.6 + 23i along b and 5.3 + 22i along c.", "The remaining notes are on the crystal's structure and ground state.", "The ground state's bands, in r²SCAN, touch or overlap only slightly, and that functional can close a real gap."]}, "run_times": {"this_property": ["r²SCAN single point with independent-particle optics (12 atoms, 250 k-points, 189 bands, k·p interpolation between the k-points): 3.5 min on 4 vCPUs (AMD EPYC)."]}}